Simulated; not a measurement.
{"material": "amorphous SiO₂/largely crystalline HfO₂ with an oxide layer of 75% Be and 25% Ta", "family": "dipole layers between amorphous silica and largely crystalline hafnia", "design": {"dopant": "Be", "codopant": "Ta", "share": 25}, "added_cations_1e14_per_cm2": {"Be": 5.44, "Ta": 1.81}, "method": "Learned potentials made this structure. NEP89 quenched the two films, and PET-MAD relaxed them, and then, with every mass set to 25 u, melted the middle of the stack at 5000 K, held it at 3200 K for 4.5 ps, cooled it to 1400 K in 9 ps and then to 100 K, and relaxed it. r²SCAN at 500 eV (PAW, Γ point, dipole correction) then relaxed it for up to 12 steps, towards 0.12 eV/Å. Atoms tagged 0 stayed where the potentials put them, and those tagged 2 moved as one body. The undoped stacks' and crystalline oxides' values were calculated beforehand in the DFT code, with the same PAW files. A threshold shift is the vacuum step of a blank, which is the same stack with a layer of HfO₂, less this stack's.", "check_against_measurements": "This method missed its check: for six elements, differences between mean shifts were 0.32 V off, where 0.25 was allowed and predicting no change gives 0.44. That supports a large change's direction, and not its size. The other quantities are unchecked. No measured shift was compared for Be.", "limits": "There is no silicon channel, gate metal or fixed charge, and the layer was put at the interface by hand. The potentials have no explicit long-range electrostatics. PET-MAD's energies favour large dipoles more than r²SCAN's do, so it probably exaggerates differences between layers. The slab's free faces can set its gap. The melt's height is fixed by an assumed volume for each oxide, which the added thickness mostly repeats.", "note": "This is one small glass. Its step scatters from glass to glass by 0.6 to 1.2 V, depending on the layer, so only the mean of many is a prediction. A state's shares are as the DFT code divides it among the atoms, and another division would give other shares.", "zero_of_the_shifts": "The blank only adds HfO₂ to HfO₂, which should shift nothing, yet its vacuum step lies 0.26 ± 0.05 V from that of the stack with no layer, for an unknown cause. So the zero of these shifts is unsure by about that much, and those from the blank were mostly more negative than the measured ones.", "threshold_shift_of_all_cells_V": {"mean": 0.172, "standard_error": 0.075, "cells": 128, "mean_from_the_stack_with_no_layer": 0.437}, "r2SCAN": {"vacuum_step_hafnia_less_silica_eV": -1.46, "slab_gap_eV": 3.168, "highest_filled_state_shares": {"O": 0.91, "Si": 0.01, "Hf": 0.01, "Ta": 0.0, "Be": 0.07}, "lowest_empty_state_shares": {"O": 0.35, "Si": 0.01, "Hf": 0.03, "Ta": 0.59, "Be": 0.02}, "threshold_shift_V": -0.365, "largest_force_left_eV_per_angstrom": 0.068, "dopants": {"Be": {"effective_coordination_number": 3.12, "oxygen_bond_angstrom": 1.564, "share_of_its_oxygens_on_Si": 0.33, "share_of_its_oxygens_on_Hf": 0.67}, "Ta": {"effective_coordination_number": 5.2, "oxygen_bond_angstrom": 1.95, "share_of_its_oxygens_on_Si": 0.17, "share_of_its_oxygens_on_Hf": 0.75}}, "Si_O_Si_bridges": 42, "oxygens_on_one_Si": 12, "O_O_bonds": 0}, "structure_from_the_learned_potentials": {"cell_angstrom": [10.5, 10.5, 28.0], "elements": "O Si O O O O O O Si Si O O O Si O O O Si O O Si O O O Si Si O Si Si Si Si O O O O O O Si Si O Si O Si O O O O O Si Si O O O Si O O O Si O O Si O Si O O Si Si O O O O O Hf O O O Hf O O O O O O O O O Hf O Hf O O O O O O O Hf O O O O O Hf O Hf O O O Hf O Hf Hf Hf O O O Hf O Hf Hf O O O Hf Hf O Hf O Hf O O Hf O O O Hf O Hf Hf Hf O Hf O O O Ta O Ta O O O O Be O O Be O O Be Be Be Be O", "tags": "1100001100011111010100011011000110001000100101011100010010010101011010002121112222112222121221221112211112122222121211112112212221221111121221111111111111111111111", "positions_angstrom": [[1.028, 4.912, 10.644], [0.83, 1.09, 9.324], [7.84, 9.416, 5.66], [8.157, 5.403, 7.449], [1.144, 0.239, 5.907], [3.814, 4.537, 5.647], [7.385, 9.509, 15.286], [6.764, 1.03, 9.801], [5.002, 1.686, 6.182], [2.759, 5.348, 6.61], [5.724, 2.92, 5.436], [1.786, 6.223, 12.946], [6.671, 5.196, 12.404], [5.472, 4.879, 11.386], [10.029, 3.885, 12.186], [4.499, 0.003, 9.754], [7.448, 3.324, 8.958], [10.005, 5.25, 11.13], [1.737, 1.59, 8.029], [5.716, 3.331, 10.876], [8.158, 5.497, 5.822], [0.932, 2.723, 5.709], [3.029, 6.828, 6.028], [9.074, 5.065, 9.849], [9.776, 8.174, 11.67], [9.995, 9.21, 8.712], [9.712, 8.492, 10.096], [1.041, 3.494, 11.457], [6.322, 9.556, 6.226], [4.019, 7.942, 6.644], [8.679, 4.283, 8.5], [5.336, 5.731, 9.994], [9.692, 6.58, 11.907], [1.177, 5.092, 6.509], [6.14, 9.698, 7.844], [0.122, 8.522, 5.664], [1.362, 0.522, 13.179], [4.744, 5.787, 8.506], [5.435, 4.437, 5.891], [9.903, 0.354, 8.762], [4.523, 0.04, 11.395], [5.652, 0.36, 5.566], [0.051, 3.935, 6.286], [4.073, 5.034, 12.16], [9.838, 3.474, 7.681], [8.122, 2.455, 11.426], [8.956, 8.503, 7.7], [1.493, 0.028, 10.389], [1.645, 10.031, 11.945], [6.999, 2.556, 10.279], [4.578, 7.365, 8.081], [5.369, 8.294, 5.812], [9.338, 4.465, 5.333], [10.169, 7.617, 15.564], [8.583, 6.984, 5.422], [2.973, 9.179, 6.553], [0.712, 2.345, 10.378], [1.333, 9.26, 6.51], [5.412, 1.902, 7.727], [2.112, 3.527, 12.649], [9.041, 8.372, 6.078], [8.071, 4.004, 14.374], [1.845, 1.586, 6.409], [8.507, 8.761, 12.418], [5.596, 4.886, 7.453], [2.778, 5.012, 13.125], [5.671, 0.526, 8.722], [3.397, 1.702, 5.999], [0.726, 8.717, 12.146], [3.217, 5.222, 8.192], [0.969, 8.95, 8.067], [6.674, 5.241, 5.192], [6.481, 7.762, 22.382], [3.584, 2.482, 15.229], [10.438, 6.024, 22.755], [4.311, 5.986, 19.214], [8.125, 9.522, 17.121], [6.905, 1.621, 13.687], [2.379, 9.52, 22.802], [5.184, 9.511, 22.751], [2.698, 4.264, 20.978], [10.478, 4.275, 20.792], [8.877, 6.656, 15.398], [1.088, 6.829, 15.433], [2.38, 6.014, 22.796], [7.954, 0.765, 20.991], [6.48, 0.763, 22.378], [7.626, 9.516, 22.808], [10.466, 4.041, 18.582], [10.485, 0.766, 20.795], [9.459, 5.945, 19.035], [10.43, 2.527, 22.746], [2.704, 0.765, 20.987], [9.784, 7.988, 17.17], [5.235, 7.756, 20.793], [7.956, 7.769, 20.997], [7.432, 10.023, 13.418], [4.401, 9.512, 19.144], [4.144, 0.969, 17.142], [5.227, 4.261, 20.785], [2.374, 2.519, 22.797], [4.169, 7.306, 16.914], [4.884, 1.935, 13.746], [1.213, 2.306, 18.603], [2.704, 2.619, 17.304], [10.486, 7.781, 20.802], [3.175, 5.033, 14.727], [7.95, 4.271, 20.985], [3.818, 6.014, 21.268], [7.621, 2.516, 22.797], [9.068, 6.019, 21.281], [1.23, 4.268, 22.375], [2.669, 6.044, 16.634], [5.233, 0.758, 20.79], [4.199, 1.524, 11.954], [5.183, 6.007, 22.747], [5.162, 7.716, 18.521], [9.302, 2.502, 19.164], [0.478, 8.085, 18.84], [8.322, 6.16, 17.338], [5.179, 2.514, 22.744], [10.302, 9.065, 14.885], [4.234, 0.157, 14.506], [1.236, 7.769, 22.385], [1.231, 0.768, 22.38], [9.279, 4.319, 16.919], [3.82, 9.515, 21.274], [7.626, 6.012, 22.806], [9.064, 2.52, 21.272], [6.67, 10.476, 17.971], [10.436, 9.527, 22.766], [3.814, 2.515, 21.267], [4.098, 4.263, 16.972], [3.831, 2.557, 19.102], [9.218, 9.554, 19.142], [0.274, 0.552, 14.922], [1.544, 4.321, 17.228], [6.476, 4.264, 22.373], [10.45, 0.731, 18.661], [9.072, 9.52, 21.286], [2.705, 7.767, 20.99], [5.307, 4.197, 18.659], [9.988, 2.566, 14.78], [7.115, 7.823, 17.837], [9.167, 0.682, 13.403], [5.227, 0.878, 18.676], [9.606, 0.451, 16.804], [8.64, 2.516, 13.258], [3.271, 9.623, 12.049], [1.708, 6.758, 18.214], [1.343, 9.79, 18.682], [6.67, 5.256, 17.785], [3.589, 9.438, 13.785], [2.861, 8.342, 14.35], [5.806, 9.966, 12.201], [4.234, 3.986, 15.331], [5.481, 3.822, 14.39], [6.302, 2.442, 18.712], [9.2, 3.739, 15.504], [6.682, 4.565, 13.793], [3.416, 0.811, 15.69], [1.903, 7.286, 14.029], [1.829, 0.997, 16.106]]}, "structure_after_r2SCAN": {"cell_angstrom": [10.5, 10.5, 28.0], "elements": "O Si O O O O O O Si Si O O O Si O O O Si O O Si O O O Si Si O Si Si Si Si O O O O O O Si Si O Si O Si O O O O O Si Si O O O Si O O O Si O O Si O Si O O Si Si O O O O O Hf O O O Hf O O O O O O O O O Hf O Hf O O O O O O O Hf O O O O O Hf O Hf O O O Hf O Hf Hf Hf O O O Hf O Hf Hf O O O Hf Hf O Hf O Hf O O Hf O O O Hf O Hf Hf Hf O Hf O O O Ta O Ta O O O O Be O O Be O O Be Be Be Be O", "tags": "1100001100011111010100011011000110001000100101011100010010010101011010002121112222112222121221221112211112122222121211112112212221221111121221111111111111111111111", "positions_angstrom": [[1.01, 4.912, 10.542], [0.825, 1.086, 9.3], [7.84, 9.416, 5.66], [8.157, 5.403, 7.449], [1.144, 0.239, 5.907], [3.814, 4.537, 5.647], [7.302, 9.481, 15.14], [6.714, 1.018, 9.804], [5.002, 1.686, 6.182], [2.759, 5.348, 6.61], [5.724, 2.92, 5.436], [1.86, 6.291, 12.75], [6.744, 5.314, 12.37], [5.57, 4.913, 11.362], [10.065, 3.897, 12.141], [4.435, -0.035, 9.635], [7.448, 3.324, 8.958], [10.012, 5.259, 11.097], [1.737, 1.59, 8.029], [5.837, 3.319, 10.998], [8.158, 5.497, 5.822], [0.932, 2.723, 5.709], [3.029, 6.828, 6.028], [9.045, 5.086, 9.844], [9.752, 8.161, 11.642], [9.995, 9.21, 8.712], [9.708, 8.459, 10.07], [1.056, 3.508, 11.38], [6.322, 9.556, 6.226], [4.019, 7.942, 6.644], [8.679, 4.283, 8.5], [5.426, 5.705, 9.948], [9.71, 6.571, 11.908], [1.177, 5.092, 6.509], [6.14, 9.698, 7.844], [0.122, 8.522, 5.664], [1.328, 0.563, 13.032], [4.744, 5.787, 8.506], [5.435, 4.437, 5.891], [9.903, 0.354, 8.762], [4.466, 0.004, 11.268], [5.652, 0.36, 5.566], [0.051, 3.935, 6.286], [4.135, 5.057, 12.052], [9.838, 3.474, 7.681], [8.283, 2.378, 11.285], [8.956, 8.503, 7.7], [1.488, -0.011, 10.307], [1.624, 10.016, 11.859], [7.048, 2.524, 10.27], [4.578, 7.365, 8.081], [5.369, 8.294, 5.812], [9.338, 4.465, 5.333], [10.137, 7.587, 15.348], [8.583, 6.984, 5.422], [2.973, 9.179, 6.553], [0.723, 2.328, 10.353], [1.333, 9.26, 6.51], [5.412, 1.902, 7.727], [2.175, 3.57, 12.522], [9.041, 8.372, 6.078], [8.08, 3.962, 14.268], [1.845, 1.586, 6.409], [8.457, 8.743, 12.343], [5.596, 4.886, 7.453], [2.818, 5.067, 12.974], [5.65, 0.523, 8.695], [3.397, 1.702, 5.999], [0.701, 8.715, 12.106], [3.217, 5.222, 8.192], [0.969, 8.95, 8.067], [6.674, 5.241, 5.192], [6.454, 7.779, 22.155], [3.552, 2.526, 15.01], [10.41, 6.04, 22.528], [4.325, 6.008, 18.978], [8.096, 9.492, 16.949], [6.867, 1.633, 13.469], [2.352, 9.536, 22.576], [5.157, 9.528, 22.525], [2.671, 4.281, 20.752], [10.451, 4.292, 20.565], [8.846, 6.628, 15.164], [1.068, 6.819, 15.231], [2.353, 6.03, 22.57], [7.927, 0.782, 20.764], [6.453, 0.779, 22.152], [7.599, 9.533, 22.581], [10.475, 4.057, 18.379], [10.458, 0.783, 20.568], [9.408, 5.958, 18.827], [10.403, 2.544, 22.519], [2.676, 0.781, 20.76], [9.75, 7.953, 16.949], [5.208, 7.773, 20.567], [7.929, 7.786, 20.771], [7.359, 10.016, 13.293], [4.33, 9.543, 18.926], [4.176, 1.0, 16.896], [5.2, 4.278, 20.559], [2.347, 2.535, 22.57], [4.155, 7.334, 16.709], [4.842, 2.01, 13.516], [1.198, 2.305, 18.364], [2.698, 2.626, 17.085], [10.459, 7.797, 20.576], [3.192, 5.083, 14.57], [7.923, 4.287, 20.758], [3.791, 6.03, 21.042], [7.594, 2.532, 22.57], [9.041, 6.036, 21.055], [1.203, 4.285, 22.148], [2.661, 6.06, 16.452], [5.206, 0.775, 20.564], [4.129, 1.504, 11.754], [5.156, 6.024, 22.52], [5.134, 7.766, 18.303], [9.3, 2.522, 18.941], [0.431, 8.069, 18.618], [8.295, 6.129, 17.105], [5.152, 2.531, 22.517], [10.284, 9.041, 14.698], [4.247, 0.213, 14.288], [1.209, 7.786, 22.158], [1.204, 0.785, 22.153], [9.331, 4.331, 16.719], [3.792, 9.532, 21.047], [7.599, 6.029, 22.579], [9.036, 2.536, 21.045], [6.645, 10.424, 17.824], [10.409, 9.544, 22.539], [3.787, 2.532, 21.041], [4.092, 4.273, 16.77], [3.809, 2.569, 18.881], [9.186, 9.558, 18.919], [0.26, 0.523, 14.791], [1.552, 4.326, 17.023], [6.449, 4.28, 22.147], [10.439, 0.738, 18.446], [9.045, 9.536, 21.059], [2.677, 7.784, 20.763], [5.303, 4.206, 18.436], [10.021, 2.544, 14.636], [7.091, 7.779, 17.635], [9.117, 0.643, 13.338], [5.209, 0.891, 18.458], [9.574, 0.433, 16.605], [8.64, 2.478, 13.152], [3.237, 9.59, 11.95], [1.67, 6.731, 18.036], [1.299, 9.771, 18.466], [6.672, 5.164, 17.474], [3.602, 9.447, 13.645], [2.863, 8.376, 14.249], [5.757, 9.924, 12.049], [4.234, 4.01, 15.156], [5.497, 3.854, 14.238], [6.288, 2.442, 18.504], [9.246, 3.722, 15.334], [6.728, 4.608, 13.724], [3.425, 0.858, 15.469], [1.913, 7.332, 13.862], [1.846, 0.982, 15.914]]}, "run_times": ["melt and quench of 2 cells with the learned potential PET-MAD, 64 runs (163 atoms): 3,108 to 7,064 s each on 4 vCPUs (AMD EPYC).", "r²SCAN relaxation, 128 runs (163 atoms): 104 to 1,560 s each on 16 vCPUs (AMD EPYC, Intel Xeon).", "HSE06 single point, 4 runs (163 atoms): 369 to 661 s each on 16 vCPUs (AMD EPYC, Intel Xeon)."]}